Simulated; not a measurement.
{"formula": "HgGa4P4Se", "space_group": "R3m", "property": "point defect", "of": {"defect": "N on Se's site"}, "method": {"name": "r²SCAN supercell at one k-point, searched from several starting structures in PBEsol, corrected for its size, and set against HSE06's band edges", "program": "VASP 6.6.1, with our DFT code for the band edges and the permittivity, and pydefect 0.10.1 for the correction", "known_error": "Twenty-four acceptors' levels were 0.26 eV from measured ones on average, and mostly too deep; formation energies were 0.5 eV off for Schottky and Frenkel pairs, nearly all in halides, and a like calculation of neutral oxygen vacancies was 0.8 eV off."}, "notes": ["Charges from +1 to −1 were calculated, in a supercell of 70 atoms whose images lie 10.3 Å apart. There, at one mean-value k-point, away from Γ, VASP relaxed ten defect structures with PBEsol, and then, with r²SCAN, the best at each charge that the defect held. A relaxation stops, often at its first step in the second functional, once it is predicted to gain under 4 meV more in the first or 8 meV in the second, and that gain is counted. One that runs out of steps may have up to 50 meV left. The size correction (after Kumagai and Oba) uses a static permittivity of 12.9 to 14.5 by axis.", "N₂ is taken as no richer than at 1000 K and 1 bar, and all else is at 0 K.", "Only the nearest neighbours are listed, so longer bonds may be left out.", "The remaining notes are on the crystal's structure and ground state.", "With spin–orbit coupling a gap in r²SCAN is usually too narrow, so it needn't be nearer the real one than the gap without."], "caution": "The crystal's structure or ground state is in some doubt; see the notes after the results.", "structure": {"cell": {"a": 3.904, "c": 49.27}, "sites": [["Hg", "3a", 0, 0, 0], ["Ga", "3a", 0, 0, 0.1919], ["Ga", "3a", 0, 0, 0.398], ["Ga", "3a", 0, 0, 0.5885], ["Ga", "3a", 0, 0, 0.795], ["P", "3a", 0, 0, 0.0494], ["P", "3a", 0, 0, 0.2399], ["P", "3a", 0, 0, 0.4461], ["P", "3a", 0, 0, 0.843], ["Se", "3a", 0, 0, 0.6374]], "relaxed_in": "r²SCAN", "starting_structure": "a calculated one, made by putting other elements into a structure from the Materials Project or the Crystallography Open Database and relaxing it with the learned potential PET-OMat"}, "values": {"host_band_gap_eV": 1.63, "stable_charges": [0, -1], "transition_levels": [{"charges": "0/-1", "above_valence_band_eV": 0.05, "below_conduction_band_eV": 1.58, "kind": "shallow acceptor"}], "formation_energy_with_fermi_level_at_valence_band_top_eV": {"+1": 3.7, "0": 3.26, "-1": 3.31}, "formation_energy_with_fermi_level_in_mid_gap_eV": 2.49, "growth_for_these_energies": {"favours_the_defect": "most", "chemical_potentials_from_elements_at_0_K_eV": {"N": -1.03, "Se": -0.55}, "in_equilibrium_with": ["the phases into which the crystal would decompose, in its place", "elemental Hg", "N₂ gas at 1000 K and 1 bar", "solid GaP from the Materials Project", "solid HgP₂ (structure by analogy)", "solid HgGa₂Se₄ from the Materials Project"]}}, "ground_state": {"method": "r²SCAN", "program": "our DFT code", "energy_above_hull_meV_per_atom": 29, "magnetic_order": "none"}, "notes_on_the_results": {"notes": ["Aligned by the mean electrostatic potential, HSE06's valence-band top lies 0.26 eV below r²SCAN's, and its conduction-band bottom 0.20 eV above r²SCAN's, whose gap is 1.18 eV with the supercell's settings. These values leave out spin–orbit coupling, which narrows the ground state's gap by 0.11 eV. Unless it is said below, a deep level stays put while those edges move, so its depth changes by that edge's shift.", "The level (0/−1) is shallow: no deeper state of its hole was found by a search that began in PBEsol, and a hydrogen-like model with a calculated band mass of 0.76 free-electron masses binds it by roughly 0.053 eV. No positive state was found to be stable in the gap (though the crossing (+1/−1) lies only 0.20 eV inside the valence band).", "At a charge of −1, it has 1 Ga at 1.91 Å and 3 Hg at 2.26 Å, where Se had 1 Ga at 2.41 Å and 3 Hg at 2.68 Å.", "At a charge of +1 it or the atoms near it can rearrange, but the best such structure that was found misses being stable by 0.45 eV where it comes nearest: it has 1 Se at 1.97 Å, 1 Ga at 2.01 Å and 2 Hg at 2.37 Å, where Se had 1 Ga at 2.41 Å and 3 Hg at 2.68 Å (of which 1 Hg is now 3.90 Å away), and lies 1.1 Å off the site, and one Se atom has moved 0.9 Å towards the defect's site.", "These energies put the crystal 29 meV per atom above its competing phases of other formulas, which is within the functional's error, so it is taken as level with them, which narrows the chemical potentials' range or fixes them.", "The remaining notes are on the crystal's structure and ground state.", "Without spin–orbit coupling, a narrow gap in r²SCAN of a compound of Sb, Te, Hg or Tl can be too wide as well as too narrow."]}, "run_times": {"this_property": ["Our DFT code, r²SCAN single point (10 atoms, 49 k-points): 11 s on 4 vCPUs (AMD EPYC).", "Our DFT code, HSE06 single point with band energies (10 atoms, 100 k-points, bands at 2 k-points): 40 min on 16 vCPUs (AMD EPYC).", "Our DFT code, r²SCAN single point with band energies (10 atoms, 121 k-points, bands at 4 k-points): 13 s on 4 vCPUs (AMD EPYC).", "Our DFT code, r²SCAN DFPT Γ-point phonons, permittivity and Born charges with their ground state (10 atoms, 128 k-points, 1,024-point k-mesh for the density and further k-points of its own for the field's response): 2.3 min on 16 vCPUs (AMD EPYC).", "pydefect, finite-size charge corrections, 9 runs: 2 to 3 s each on 4 vCPUs (AMD EPYC), summing to 20 s.", "Its runs, timed or not, include those on the perfect crystal, and any on an element, but not those behind its hull of competing phases."]}}